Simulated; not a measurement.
{"formula": "Cu3Mg(OH)6Cl2", "space_group": "P-3m1", "property": "sound speeds, the Debye temperature, and rough estimates of the thermal conductivity", "method": {"name": "Christoffel's equation for sound, starting from the crystal as relaxed in revPBE", "program": "dft", "run_in": "revPBE", "by_quantity": ["Debye temperature, longitudinal speed of sound, transverse speed of sound: revPBE, from the elastic constants"], "in_general": "The elastic constants, from strained cells in the ground state's own method, give the speeds and the Debye temperature. Cahill's model gives the conductivity of a glass, and Slack's formula a rough one for the crystal, with no scattering calculated and the anharmonicity guessed from Poisson's ratio. In our test on 51 measured crystals, with r²SCAN's elastic constants, Slack's was typically off by a factor of 2.6, either way. The ground state's own program gives the stresses. Our own scripts fit the elastic constants to them, and apply the published formulas.", "caveats": ["revPBE has no long-range dispersion forces, so any speed that rests on contacts between neutral layers, chains or molecules is unsure."]}, "notes": ["revPBE has no long-range dispersion forces, so any speed that rests on contacts between neutral layers, chains or molecules is unsure."], "structure": {"cell": {"a": 6.409, "c": 5.953}, "sites": [["Cu", "3e", 0.5, 0, 0], ["Mg", "1a", 0, 0, 0], ["O", "6i", 0.1766, 0.8234, 0.1503], ["H", "6i", 0.2015, 0.7985, 0.3088], ["Cl", "2d", "1/3", "2/3", 0.616]], "relaxed_in": "revPBE", "starting_structure": "a measured one from the Crystallography Open Database"}, "values": {"longitudinal_sound_speed_of_a_polycrystal_in_km/s": 4.55, "shear_sound_speed_of_a_polycrystal_in_km/s": 2.58, "Debye_mean_of_the_sound_speeds_in_km/s": 2.81, "highest_sound_speed_in_any_direction_in_km/s": 5.32, "lowest_sound_speed_in_any_direction_in_km/s": 2.09, "acoustic_impedance_of_a_polycrystal_in_MRayl": 13.9, "Debye_temperature_from_the_elastic_constants_in_K": 368, "least_lattice_thermal_conductivity_at_300_K_by_Cahill's_model_in_W/(m_K)": 0.95, "lattice_thermal_conductivity_at_300_K_by_Slack's_formula_in_W/(m_K)": 1.5}, "notes_on_the_results": {"notes": ["Sound, from the elastic constants by the DFT code's revPBE: in a polycrystal 4.55 km/s lengthwise and 2.58 in shear, from a bulk modulus of 36.0 GPa, a shear modulus of 20.3 GPa and a density of 3.04 g/cm³. Its acoustic impedance is 13.9 MRayl.", "The three waves' speeds in km/s are 5.32, 3.06 and 2.09 along a; 4.01, 2.09 and 2.09 along c. Over all directions they range from 2.09 to 5.32.", "Debye temperature: 368 K, from a mean speed of 2.81 km/s, which is over the single crystal's directions and weights the slowest waves most.", "Cahill's model gives 0.95 W/(m K) at 300 K for the conductivity that its lattice would have as a glass, which is roughly the least that it could have.", "Slack's formula gives 1.5 W/(m K) at 300 K, for 18 atoms in the primitive cell and a Grüneisen parameter of 1.56, which is only guessed from Poisson's ratio, 0.26. No scattering of phonons was calculated."]}, "run_times": {"this_calculation": ["revPBE relaxation in a fixed cell for the elastic constants, 9 runs (36 atoms, 144 k-points, spin-polarised): from 29 s (1 step) to 3.9 min (4 steps) on 16 vCPUs, summing to 17 min."]}}